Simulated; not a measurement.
{"material": "KNbO₃/Ba₀.₅Pb₀.₅TiO₃ on Ba₀.₅Pb₀.₅TiO₃(001)", "family": "junctions of perovskite oxides", "design": {"substrate": "Ba0.5Pb0.5TiO3", "face": "001", "first": "KNbO3", "second": "Ba0.5Pb0.5TiO3"}, "junction": "KNbO₃/Ba₀.₅Pb₀.₅TiO₃ on Ba₀.₅Pb₀.₅TiO₃(001)", "structure": "perovskite", "substrate": "Ba₀.₅Pb₀.₅TiO₃", "face": "(001)", "method": {"program": "dft", "version": "0.2.0 for most permittivities and relaxations of superlattices", "settings": "PAW at 520 eV. Each layer is relaxed in r²SCAN as a strained bulk crystal. Its band edges are those of a dielectric-dependent hybrid, which is PBE0 with its share of exact exchange set once to the inverse of the layer's electronic permittivity in r²SCAN. r²SCAN adds the shifts from a finer k-mesh and from spin–orbit coupling. The potentials at the atoms of an r²SCAN superlattice line up the two layers, whose middles are held while the interfaces relax, and the barriers are the mean of its two interfaces'."}, "check_against_measurements": {"summary": "The barrier for holes was compared with five measured junctions (Schafranek et al., 2011; Treske et al., 2015; Baniecki et al., 2017; Kim et al., 2019; Hoffmann et al., 2026), which are too few for a verdict. Two of the five are photoemission values that their authors think 0.3 and 0.4 eV too small, and two more junctions were left out since laboratories disagree. Its mean error was 0.58 eV in a value, more than the measured values' mean size of 0.34 eV, and 0.43 eV in a change between two junctions, which beats predicting no change (0.73 eV) only through one of the five. Two barriers calculated as 1.1 eV were measured as 0.16 and 0.30 eV, and one calculated as −0.54 eV as 0.15 eV. HSE06, which hadn't been chosen beforehand, did better on the same five, with 0.37 eV in a value and 0.16 eV in a change. The barrier for electrons did worse than predicting no change, with a mean error of 1.2 eV on six junctions, whose values were derived from valence offsets and gaps, or from tunnelling fits that their authors call underestimates (Kim et al., 2017 and 2019; Cho et al., 2021). Alloys and the gaps are unchecked.", "properties": {"barrier for holes": {"bar": "missed, with too few cases, an error in a change of 0.43 eV, against a bar of 0.35 and 0.73 for predicting no change, and an error in a value of 0.58 eV, against a bar of 0.17", "least_change_taken_as_resolved": "0.75 eV"}}, "failed": {"barrier for electrons": "an error in a change of 0.83 eV, against a bar of 0.13 and 0.27 for predicting no change"}}, "warnings": "An alloy is one small ordered cell, the interfaces are undoped, and the atoms don't vibrate. Whether a layer could be grown, or would relax its strain, separate or take another structure, is untested. Each bulk layer keeps a centre of inversion, so a ferroelectric is calculated unpolarised. The superlattice's free planes can polarise. In five junctions with a titanate, barring their moves in the plane changed the r²SCAN line-up by up to 0.05 eV. Relaxed in the DFT code's r²SCAN, eleven alloys' lattice constants lay from 0.1% below to 0.8% above the interpolated ones, so an alloy's strains can be out by that much. Two B cations in equal amounts are in rock-salt order, whose gap may be far from a random alloy's. The layers share an AO plane at one interface and a BO₂ plane at the other, and the barriers are the mean of the two. Those planes leave no charge even where the cations' valences differ, so any electron gas is left out.", "definitions": "The barrier for electrons is the second layer's conduction edge less the first's, and that for holes is the first's valence edge less the second's. Of the four methods, the last is the result, and the only one that the check against measurements speaks of. The substrate only sets the lattice in the plane. Strain is positive under tension, against a lattice that in an alloy is interpolated linearly between calculated ones.", "barriers_from_the_first_layer_into_the_second_eV": {"r²SCAN": {"electrons": 0.32, "holes": -0.442}, "HSE06": {"electrons": 0.514, "holes": -0.72}, "dielectric-dependent hybrid": {"electrons": 0.368, "holes": -0.756}, "that hybrid with spin–orbit coupling": {"electrons": 0.384, "holes": -0.76}}, "calculated_alignment": "staggered (type II)", "layers": [{"material": "KNbO₃", "is_an_ordered_model_of_an_alloy": false, "strains_along_the_cell_vectors_in_the_plane_percent": [-0.81, -0.81], "principal_strains_in_the_plane_percent": [-0.81, -0.81], "strain_along_the_growth_percent": 0.31, "mean_bonds_A": {"Nb–O": 1.989}, "mean_B_O_B_angles_degrees": {"in the plane": 179.9, "across the plane": 179.9}, "electronic_permittivity_r2scan": 5.69, "share_of_exact_exchange": 0.176, "orbitals_of_the_edges_r2scan": {"valence": {"O 2p": 1.0}, "conduction": {"Nb 4d": 1.0}}, "gap_eV": {"r²SCAN": 1.969, "HSE06": 2.854, "dielectric-dependent hybrid": 2.974, "that hybrid with spin–orbit coupling": 2.929}, "structure_before_relaxing_A": {"symbols": ["O", "O", "O", "O", "O", "O", "O", "O", "O", "O", "O", "O", "Nb", "Nb", "Nb", "Nb", "K", "K", "K", "K"], "cell": [[5.606, 0.0, 0.0], [0.0, 5.606, 0.0], [0.0, 0.0, 8.031283]], "positions": [[1.26135, 1.54165, -0.200811], [4.06435, 1.26135, 0.200811], [1.54165, 4.34465, -0.200811], [4.34465, 4.06435, 0.200811], [0.28026, 0.0, 2.007821], [2.52274, 2.803, 2.007821], [1.26135, 1.54165, 4.216452], [4.06435, 1.26135, 3.814831], [1.54165, 4.34465, 4.216452], [4.34465, 4.06435, 3.814831], [-0.28026, 0.0, 6.023462], [3.08326, 2.803, 6.023462], [0.0, 0.0, 0.0], [2.803, 2.803, 0.0], [0.0, 0.0, 4.015641], [2.803, 2.803, 4.015641], [2.803, 0.0, 2.007821], [0.0, 2.803, 2.007821], [2.803, 0.0, 6.023462], [0.0, 2.803, 6.023462]]}, "structure_after_relaxing_A": {"symbols": ["O", "O", "O", "O", "O", "O", "O", "O", "O", "O", "O", "O", "Nb", "Nb", "Nb", "Nb", "K", "K", "K", "K"], "cell": [[5.606, 0.0, 0.0], [0.0, 5.606, 0.0], [0.0, 0.0, 8.016857]], "positions": [[1.400886, 1.402104, 8.016012], [4.203886, 1.400896, 0.000845], [1.402114, 4.205104, 8.016012], [4.205114, 4.203896, 0.000845], [0.001011, 0.000123, 2.004214], [2.801989, 2.803123, 2.004214], [1.400886, 1.402104, 4.009274], [4.203886, 1.400896, 4.007583], [1.402114, 4.205104, 4.009274], [4.205114, 4.203896, 4.007583], [5.604989, -0.000123, 6.012643], [2.804011, 2.802877, 6.012643], [0.0, 0.0, 0.0], [2.803, 2.803, 0.0], [0.0, 0.0, 4.008429], [2.803, 2.803, 4.008429], [2.802963, -8e-06, 2.004214], [3.7e-05, 2.802992, 2.004214], [2.803037, 8e-06, 6.012643], [-3.7e-05, 2.803008, 6.012643]]}}, {"material": "Ba₀.₅Pb₀.₅TiO₃", "is_an_ordered_model_of_an_alloy": true, "strains_along_the_cell_vectors_in_the_plane_percent": [0.0, 0.0], "principal_strains_in_the_plane_percent": [0.0, 0.0], "strain_along_the_growth_percent": 0.01, "mean_bonds_A": {"Ti–O": 1.982}, "mean_B_O_B_angles_degrees": {"in the plane": 179.4, "across the plane": 179.9}, "electronic_permittivity_r2scan": 6.74, "share_of_exact_exchange": 0.148, "orbitals_of_the_edges_r2scan": {"valence": {"O 2p": 0.748, "Pb 6s": 0.251}, "conduction": {"Ti 3d": 0.998}}, "gap_eV": {"r²SCAN": 1.847, "HSE06": 2.648, "dielectric-dependent hybrid": 2.587, "that hybrid with spin–orbit coupling": 2.553}, "structure_before_relaxing_A": {"symbols": ["O", "O", "O", "O", "O", "O", "O", "O", "O", "O", "O", "O", "Ti", "Ti", "Ti", "Ti", "Ba", "Pb", "Ba", "Pb"], "cell": [[5.606, 0.0, 0.0], [0.0, 5.606, 0.0], [0.0, 0.0, 7.929]], "positions": [[1.26135, 1.54165, -0.198202], [4.06435, 1.26135, 0.198202], [1.54165, 4.34465, -0.198202], [4.34465, 4.06435, 0.198202], [0.280332, 0.0, 1.98225], [2.522668, 2.803, 1.98225], [1.26135, 1.54165, 4.162702], [4.06435, 1.26135, 3.766298], [1.54165, 4.34465, 4.162702], [4.34465, 4.06435, 3.766298], [-0.280332, 0.0, 5.94675], [3.083332, 2.803, 5.94675], [0.0, 0.0, 0.0], [2.803, 2.803, 0.0], [0.0, 0.0, 3.9645], [2.803, 2.803, 3.9645], [2.803, 0.0, 1.98225], [0.0, 2.803, 1.98225], [2.803, 0.0, 5.94675], [0.0, 2.803, 5.94675]]}, "structure_after_relaxing_A": {"symbols": ["O", "O", "O", "O", "O", "O", "O", "O", "O", "O", "O", "O", "Ti", "Ti", "Ti", "Ti", "Ba", "Pb", "Ba", "Pb"], "cell": [[5.606, 0.0, 0.0], [0.0, 5.606, 0.0], [0.0, 0.0, 7.929415]], "positions": [[1.393772, 1.409474, 7.927775], [4.212473, 1.409285, 0.001633], [1.393527, 4.196715, 7.927782], [4.212228, 4.196526, 0.00164], [0.00207, -0.000208, 1.982354], [2.800122, 2.803339, 1.982354], [1.393772, 1.409474, 3.966347], [4.212473, 1.409285, 3.963074], [1.393527, 4.196715, 3.96634], [4.212228, 4.196526, 3.963067], [5.60393, 0.000208, 5.947061], [2.805878, 2.802661, 5.947061], [-0.0, -0.0, 0.0], [2.803, 2.803, 0.0], [-0.0, -0.0, 3.964707], [2.803, 2.803, 3.964707], [2.803211, 1.5e-05, 1.982354], [0.0004, 2.803032, 1.982354], [2.802789, -1.5e-05, 5.947061], [-0.0004, 2.802968, 5.947061]]}}], "superlattice": {"thicknesses_A": {"Ba₀.₅Pb₀.₅TiO₃": 21.8, "KNbO₃": 26.1}, "atoms_held": [1, 3, 6, 8, 11, 14, 17, 20, 23, 26, 29, 31, 34, 36, 39, 42, 45, 48, 51, 53, 56, 59, 63, 66, 70, 73, 76, 79, 82, 85, 89, 92, 95, 98, 102, 105, 108, 111, 115, 118], "structure_before_relaxing_A": {"symbols": ["O", "O", "O", "O", "O", "O", "O", "O", "O", "O", "O", "O", "O", "O", "O", "O", "O", "O", "O", "O", "O", "O", "O", "O", "O", "O", "O", "O", "O", "O", "O", "O", "O", "Ti", "Ti", "Ti", "Ti", "Ti", "Ti", "Ti", "Ti", "Ti", "Ti", "Ti", "Ba", "Ba", "Ba", "Pb", "Pb", "Pb", "Ba", "Ba", "Pb", "Pb", "Pb", "O", "O", "O", "O", "O", "O", "O", "O", "O", "O", "O", "O", "O", "O", "O", "O", "O", "O", "O", "O", "O", "O", "O", "O", "O", "O", "O", "O", "O", "O", "O", "O", "O", "O", "O", "O", "O", "O", "O", "Nb", "Nb", "Nb", "Nb", "Nb", "Nb", "Nb", "Nb", "Nb", "Nb", "Nb", "Nb", "Nb", "K", "K", "K", "K", "K", "K", "K", "K", "K", "K", "K", "K", "K"], "cell": [[5.606, 0.0, 0.0], [0.0, 5.606, 0.0], [0.0, 0.0, 47.860676]], "positions": [[1.393772, 1.409474, 47.859037], [1.393772, 1.409474, 7.927775], [1.393772, 1.409474, 15.85719], [4.212473, 1.409285, 7.931048], [4.212473, 1.409285, 15.860463], [1.393527, 4.196715, 47.859044], [1.393527, 4.196715, 7.927782], [1.393527, 4.196715, 15.857197], [4.212228, 4.196526, 7.931055], [4.212228, 4.196526, 15.86047], [0.00207, 5.605792, 1.982354], [0.00207, 5.605792, 9.911769], [0.00207, 5.605792, 17.841184], [2.800122, 2.803339, 1.982354], [2.800122, 2.803339, 9.911769], [2.800122, 2.803339, 17.841184], [1.393772, 1.409474, 3.966347], [1.393772, 1.409474, 11.895762], [1.393772, 1.409474, 19.825177], [4.212473, 1.409285, 3.963074], [4.212473, 1.409285, 11.892489], [4.212473, 1.409285, 19.821904], [1.393527, 4.196715, 3.96634], [1.393527, 4.196715, 11.895755], [1.393527, 4.196715, 19.82517], [4.212228, 4.196526, 3.963067], [4.212228, 4.196526, 11.892482], [4.212228, 4.196526, 19.821897], [5.60393, 0.000208, 5.947061], [5.60393, 0.000208, 13.876476], [2.805878, 2.802661, 5.947061], [2.805878, 2.802661, 13.876476], [2.805878, 2.802661, 21.805891], [-0.0, -0.0, 0.0], [-0.0, -0.0, 7.929415], [-0.0, -0.0, 15.85883], [2.803, 2.803, 7.929415], [2.803, 2.803, 15.85883], [-0.0, -0.0, 3.964707], [-0.0, -0.0, 11.894122], [-0.0, -0.0, 19.823537], [2.803, 2.803, 3.964707], [2.803, 2.803, 11.894122], [2.803, 2.803, 19.823537], [2.803211, 1.5e-05, 1.982354], [2.803211, 1.5e-05, 9.911769], [2.803211, 1.5e-05, 17.841184], [0.0004, 2.803032, 1.982354], [0.0004, 2.803032, 9.911769], [0.0004, 2.803032, 17.841184], [2.802789, 5.605985, 5.947061], [2.802789, 5.605985, 13.876476], [5.6056, 2.802968, 5.947061], [5.6056, 2.802968, 13.876476], [5.6056, 2.802968, 21.805891], [1.400886, 1.402104, 23.80926], [1.400886, 1.402104, 31.826117], [1.400886, 1.402104, 39.842974], [4.203886, 1.400896, 23.81095], [4.203886, 1.400896, 31.827807], [4.203886, 1.400896, 39.844664], [4.203886, 1.400896, 0.000845], [1.402114, 4.205104, 23.80926], [1.402114, 4.205104, 31.826117], [1.402114, 4.205104, 39.842974], [4.205114, 4.203896, 23.81095], [4.205114, 4.203896, 31.827807], [4.205114, 4.203896, 39.844664], [4.205114, 4.203896, 0.000845], [0.001011, 0.000123, 25.814319], [0.001011, 0.000123, 33.831176], [0.001011, 0.000123, 41.848033], [2.801989, 2.803123, 25.814319], [2.801989, 2.803123, 33.831176], [2.801989, 2.803123, 41.848033], [1.400886, 1.402104, 27.819379], [1.400886, 1.402104, 35.836236], [1.400886, 1.402104, 43.853093], [4.203886, 1.400896, 27.817688], [4.203886, 1.400896, 35.834545], [4.203886, 1.400896, 43.851402], [1.402114, 4.205104, 27.819379], [1.402114, 4.205104, 35.836236], [1.402114, 4.205104, 43.853093], [4.205114, 4.203896, 27.817688], [4.205114, 4.203896, 35.834545], [4.205114, 4.203896, 43.851402], [5.604989, 5.605877, 21.805891], [5.604989, 5.605877, 29.822748], [5.604989, 5.605877, 37.839605], [5.604989, 5.605877, 45.856462], [2.804011, 2.802877, 29.822748], [2.804011, 2.802877, 37.839605], [2.804011, 2.802877, 45.856462], [-0.0, -0.0, 23.810105], [-0.0, -0.0, 31.826962], [-0.0, -0.0, 39.843819], [2.803, 2.803, 23.810105], [2.803, 2.803, 31.826962], [2.803, 2.803, 39.843819], [2.803, 2.803, -0.0], [-0.0, -0.0, 27.818534], [-0.0, -0.0, 35.835391], [-0.0, -0.0, 43.852248], [2.803, 2.803, 27.818534], [2.803, 2.803, 35.835391], [2.803, 2.803, 43.852248], [2.802963, 5.605992, 25.814319], [2.802963, 5.605992, 33.831176], [2.802963, 5.605992, 41.848033], [3.7e-05, 2.802992, 25.814319], [3.7e-05, 2.802992, 33.831176], [3.7e-05, 2.802992, 41.848033], [2.803037, 8e-06, 21.805891], [2.803037, 8e-06, 29.822748], [2.803037, 8e-06, 37.839605], [2.803037, 8e-06, 45.856462], [5.605963, 2.803008, 29.822748], [5.605963, 2.803008, 37.839605], [5.605963, 2.803008, 45.856462]]}, "structure_after_relaxing_A": {"symbols": ["O", "O", "O", "O", "O", "O", "O", "O", "O", "O", "O", "O", "O", "O", "O", "O", "O", "O", "O", "O", "O", "O", "O", "O", "O", "O", "O", "O", "O", "O", "O", "O", "O", "Ti", "Ti", "Ti", "Ti", "Ti", "Ti", "Ti", "Ti", "Ti", "Ti", "Ti", "Ba", "Ba", "Ba", "Pb", "Pb", "Pb", "Ba", "Ba", "Pb", "Pb", "Pb", "O", "O", "O", "O", "O", "O", "O", "O", "O", "O", "O", "O", "O", "O", "O", "O", "O", "O", "O", "O", "O", "O", "O", "O", "O", "O", "O", "O", "O", "O", "O", "O", "O", "O", "O", "O", "O", "O", "O", "Nb", "Nb", "Nb", "Nb", "Nb", "Nb", "Nb", "Nb", "Nb", "Nb", "Nb", "Nb", "Nb", "K", "K", "K", "K", "K", "K", "K", "K", "K", "K", "K", "K", "K"], "cell": [[5.606, 0.0, 0.0], [0.0, 5.606, 0.0], [0.0, 0.0, 47.860676]], "positions": [[1.390482, 1.396821, 47.904493], [1.393772, 1.409474, 7.927775], [1.394491, 1.408521, 15.86202], [4.212473, 1.409285, 7.931048], [4.211721, 1.408388, 15.863689], [1.390593, 4.207994, 47.904604], [1.393527, 4.196715, 7.927782], [1.394594, 4.196913, 15.861829], [4.212228, 4.196526, 7.931055], [4.211612, 4.197088, 15.863527], [-0.001136, 5.605605, 1.990644], [0.00207, 5.605792, 9.911769], [0.000468, 5.605764, 17.8442], [2.801628, 2.802633, 2.027626], [2.800122, 2.803339, 9.911769], [2.802339, 2.802688, 17.844904], [1.389728, 1.409022, 3.980883], [1.393772, 1.409474, 11.895762], [1.375671, 1.426629, 19.824376], [4.215898, 1.4084, 3.979742], [4.212473, 1.409285, 11.892489], [4.229948, 1.42663, 19.823863], [1.389695, 4.196518, 3.980877], [1.393527, 4.196715, 11.895755], [1.375929, 4.178567, 19.824322], [4.215931, 4.197162, 3.979739], [4.212228, 4.196526, 11.892482], [4.230027, 4.178207, 19.823887], [5.604379, -0.0002, 5.955493], [5.60393, 0.000208, 13.876476], [2.804106, 2.802851, 5.961384], [2.805878, 2.802661, 13.876476], [2.803153, 2.802495, 21.813077], [-0.001415, 0.000497, 0.011797], [0.0, 0.0, 7.929415], [-0.000516, 3.9e-05, 15.862437], [2.803, 2.803, 7.929415], [2.802768, 2.803078, 15.861372], [-0.003236, -0.000175, 3.97916], [0.0, 0.0, 11.894122], [0.000349, -0.0001, 19.829046], [2.799742, 2.802691, 3.972159], [2.803, 2.803, 11.894122], [2.803255, 2.80286, 19.82723], [2.801446, -0.0002, 1.999451], [2.803211, 1.5e-05, 9.911769], [2.803017, -0.000211, 17.87013], [-0.001986, 2.803106, 2.045398], [0.0004, 2.803032, 9.911769], [-0.000112, 2.802336, 17.810612], [2.802258, 5.605877, 5.954511], [2.802789, 5.605985, 13.876476], [5.605629, 2.803094, 5.969027], [5.6056, 2.802968, 13.876476], [5.605955, 2.80297, 21.573682], [1.399733, 1.402383, 23.801197], [1.400886, 1.402104, 31.826117], [1.407579, 1.407762, 39.84526], [4.20964, 1.406188, 23.800886], [4.203886, 1.400896, 31.827807], [4.197275, 1.407835, 39.845961], [4.212047, 1.396735, 0.04388], [1.395637, 4.198094, 23.800601], [1.402114, 4.205104, 31.826117], [1.407504, 4.197469, 39.845249], [4.205848, 4.202131, 23.801433], [4.205114, 4.203896, 31.827807], [4.197208, 4.197536, 39.845938], [4.21199, 4.208035, 0.043926], [0.0, -0.000639, 25.80953], [0.001011, 0.000123, 33.831176], [-0.000949, -0.000588, 41.827891], [2.802641, 2.802403, 25.81038], [2.801989, 2.803123, 33.831176], [2.801692, 2.802487, 41.862251], [1.401427, 1.4013, 27.815812], [1.400886, 1.402104, 35.836236], [1.401554, 1.402141, 43.860787], [4.204332, 1.400883, 27.815363], [4.203886, 1.400896, 35.834545], [4.201305, 1.402045, 43.860803], [1.401955, 4.204631, 27.815811], [1.402114, 4.205104, 35.836236], [1.401469, 4.20247, 43.860816], [4.204787, 4.204042, 27.815377], [4.205114, 4.203896, 35.834545], [4.201446, 4.202518, 43.860826], [5.605721, 5.605313, 21.812591], [5.605343, 5.605787, 29.82141], [5.604989, 5.605877, 37.839605], [5.604506, 5.605485, 45.861101], [2.803512, 2.802789, 29.822456], [2.804011, 2.802877, 37.839605], [2.801348, 2.802494, 45.873856], [0.000392, 0.000244, 23.798965], [0.0, 0.0, 31.826962], [-0.001066, -0.000265, 39.891086], [2.803402, 2.803216, 23.797345], [2.803, 2.803, 31.826962], [2.802061, 2.802731, 39.790587], [2.80143, 2.803196, -0.091371], [-0.001327, -0.001203, 27.814764], [0.0, 0.0, 35.835391], [-0.0015, -5.5e-05, 43.946671], [2.801735, 2.801802, 27.81346], [2.803, 2.803, 35.835391], [2.801426, 2.802959, 43.769888], [2.8028, 5.605535, 25.811347], [2.802963, 5.605992, 33.831176], [2.801896, 5.605659, 41.84787], [-0.000215, 2.802516, 25.810731], [3.7e-05, 2.802992, 33.831176], [-0.001112, 2.802684, 41.84853], [2.803064, -0.000273, 21.767795], [2.802741, -0.000325, 29.820904], [2.803037, 8e-06, 37.839605], [2.80178, -0.000346, 45.869764], [5.605805, 2.802678, 29.820802], [5.605963, 2.803008, 37.839605], [5.604409, 2.802617, 45.881949]]}}, "run_times": ["r²SCAN relaxation of a strained layer in the DFT code, 4 runs (20 atoms): 25 to 49 s each on 16 vCPUs (AMD EPYC, Intel Xeon).", "r²SCAN bands and permittivity of a strained layer in the DFT code, 2 runs (20 atoms): 68 to 82 s each on 16 vCPUs (AMD EPYC, Intel Xeon).", "r²SCAN, HSE06, dielectric-dependent hybrid and spin–orbit levels of a strained layer in the DFT code, 2 runs (20 atoms): 86 to 197 s each on 16 vCPUs (AMD EPYC).", "r²SCAN relaxation of the superlattice (120 atoms): 325 s on 16 vCPUs (AMD EPYC)."]}